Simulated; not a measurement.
{"formula": "Be2PN3", "space_group": "Cmc2_1", "property": "point defect", "of": {"defect": "Si on N's site", "site": ["N", "4a", 0, 0.3509, 0.8554]}, "method": {"name": "r²SCAN supercell at one k-point, searched from several starting structures in PBEsol, corrected for its size, and set against HSE06's band edges", "program": "VASP 6.6.1, with our DFT code for the band edges and the permittivity, and pydefect 0.10.1 for the correction", "known_error": "Twenty-four acceptors' levels were 0.26 eV from measured ones on average, and mostly too deep; formation energies were 0.5 eV off for Schottky and Frenkel pairs, nearly all in halides, and a like calculation of neutral oxygen vacancies was 0.8 eV off."}, "notes": ["N₂ is taken as no richer than at 1000 K and 1 bar, and all else is at 0 K.", "The remaining notes are on the crystal's structure and ground state.", "The gap in r²SCAN is typically 20 to 30% too narrow, by our tests."], "caution": "Some of these results are doubtful; see the notes after them.", "values": {"host_band_gap_eV": 6.33, "stable_charges": [3, 1, 0, -1], "further_charges_may_be_stable": true, "transition_levels": [{"charges": "+3/+1", "above_valence_band_eV": 2.2, "below_conduction_band_eV": 4.13}, {"charges": "+1/0", "above_valence_band_eV": null, "below_conduction_band_eV": null}, {"charges": "0/-1", "above_valence_band_eV": 3.76, "below_conduction_band_eV": 2.57}], "formation_energy_with_fermi_level_at_valence_band_top_eV": {"+3": null, "+2": 3.77, "+1": null, "0": 8.37, "-1": 12.13}, "formation_energy_with_fermi_level_in_mid_gap_eV": 8.37, "growth_for_these_energies": {"favours_the_defect": "most", "chemical_potentials_from_elements_at_0_K_eV": {"Si": -1.32, "N": -1.68}, "in_equilibrium_with": ["solid Be₃N₂ from the Materials Project", "solid BeP₂ from the Materials Project", "solid BeSiN₂ from the Materials Project"]}, "unpaired_electrons": {"+3": null, "+1": null, "0": 1, "-1": 0}, "capture_of_a_carrier": {"charge_before": -1, "captures": "hole", "zero_phonon_line_eV": 3.76, "relaxation_energy_eV": null, "mean_phonon_energy_meV": null, "huang_rhys_factor": null, "classical_barrier_to_nonradiative_capture_eV": null, "emission_peak_if_radiative_eV": null, "emission_width_at_300_K_eV": null}}, "structure": {"cell": {"a": 8.428, "b": 4.873, "c": 4.564}, "sites": [["Be", "8b", 0.1714, 0.1613, 0], ["P", "4a", 0, 0.3236, 0.484], ["N", "4a", 0, 0.3509, 0.8554], ["N", "8b", 0.16, 0.1733, 0.3794]], "relaxed_in": "r²SCAN", "starting_structure": "a calculated one, made by putting other elements into a structure from the Materials Project or the Crystallography Open Database and relaxing it with the learned potential PET-OMat"}, "ground_state": {"method": "r²SCAN", "program": "our DFT code", "energy_above_hull_meV_per_atom": 0, "magnetic_order": "none"}, "notes_on_the_results": {"notes": ["Charges from +3 to −1 were calculated, in a supercell of 96 atoms whose images lie 9.7 Å apart. There, at one mean-value k-point, away from Γ, VASP relaxed 17 defect structures with PBEsol, and then, with r²SCAN, the best at each charge that the defect held. A relaxation stops, often at its first step in the second functional, once it is predicted to gain under 4 meV more in the first or 8 meV in the second, and that gain is counted. One that runs out of steps may have up to 50 meV left. The size correction (after Kumagai and Oba) uses a static permittivity of 8.3 to 9.4 by axis. Of two sites it is on the one that is lowest at a charge of −1, by 1.16 eV in PBEsol. Its other charges were started only there, and on another site its levels may differ.", "Aligned by the mean electrostatic potential, HSE06's valence-band top lies 0.71 eV below r²SCAN's, and its conduction-band bottom 0.08 eV above r²SCAN's, whose gap is 5.53 eV with the supercell's settings. Unless it is said below, a deep level stays put while those edges move, so its depth changes by that edge's shift.", "The level (+3/+1) takes more than one electron at once, but there the charge +2 lies 0.04 eV higher, so near that a negative U isn't shown.", "At a charge of −1, it has 2 Be at 1.97 Å and 2 P at 2.01 Å, where N had 2 P at 1.70 Å and 2 Be at 1.84 Å, and lies 0.3 Å off the site. At a charge of 0, with one unpaired electron and 39% of the atoms' spin on one Si, it has 2 Be at 2.03 Å and 2 P at 2.05 Å, where N had 2 P at 1.70 Å and 2 Be at 1.84 Å, and lies 0.3 Å off the site. At a charge of +1, it has 2 Be at 2.05 to 2.19 Å and 2 P at 2.06 to 2.09 Å, where N had 2 P at 1.70 Å and 2 Be at 1.84 Å, and lies 0.3 Å off the site. At a charge of +3, it has 3 N at 1.81 to 2.16 Å, where N had 2 P at 1.70 Å and 2 Be at 1.84 Å (of which 2 Be are now 2.24 to 2.86 Å away and 2 P are now 2.25 to 2.30 Å away), and lies 1.2 Å off the site, and one Be atom has moved 1.5 Å away from the defect's site.", "At a charge of −1 the defect can capture a hole from the valence-band top, which frees 3.76 eV. The energy that the atoms then give to phonons is too sensitive to the small forces that were left on the initial structure, so it isn't given, and nor is what follows from it. Any error in HSE06's gap passes into these energies.", "Where this defect's charge is +3 or +2, an atom has left its site, or a carrier lies some way off, so the defect has no clear centre. The size correction's point charge is then put at whichever of several places, among the defect's parts, makes the correction largest. One point charge describes so extended a defect only roughly, so those energies and their levels are less sure.", "The size correction reaches 2.7 eV, so the energy at a charge of +3 is less sure. No charge more positive than +3 was calculated, though it may reach one, so a level may be missing, and the formation energy too high. Only the nearest neighbours are listed, so longer bonds may be left out. HSE06 often makes so wide a gap too narrow, by a few tenths of an eV or, in the widest, by over 2 eV, so levels may lie further from one edge or both than is given, and one just inside the true gap may be missed. The edges' error also passes into the formation energies of charged states, and of those with a shallow or localised carrier.", "With two or more holes, this defect may have a lower structure than the search found, since the atoms around it can then bond or move in more ways than were tried. So the values that this is likeliest to change aren't given, and the others are for the structures that were found."]}, "run_times": {"this_property": ["Our DFT code, r²SCAN single point (12 atoms, 90 k-points): 3 s on 4 vCPUs (AMD EPYC 9R45).", "Our DFT code, HSE06 single point with band energies (12 atoms, 64 k-points, bands at 4 k-points): 15 s on 16 vCPUs (AMD EPYC).", "Our DFT code, r²SCAN single point with band energies (12 atoms, 216 k-points, bands at 4 k-points): 4 s on 4 vCPUs (AMD EPYC 9R45).", "Our DFT code, r²SCAN DFPT Γ-point phonons, permittivity and Born charges with their ground state (12 atoms, 90 k-points, further k-points of its own for the field's response): 14 s on 16 vCPUs (AMD EPYC).", "pydefect, finite-size charge corrections, 24 runs: 2 to 3 s each on 4 vCPUs (Intel Xeon), summing to 49 s.", "Its runs, timed or not, include those on the perfect crystal, and any on an element, but not those behind its hull of competing phases."]}}